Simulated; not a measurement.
{"formula": "Cd3BeTe4", "space_group": "P-43m", "property": "point defect", "of": {"defect": "F on Te's site"}, "method": {"name": "HSE06 supercell at one k-point, with the atoms held where r²SCAN+rVV10 left them after a search in PBEsol, and corrected for its size", "program": "VASP 6.6.1, with our DFT code for the band gap and the permittivities, and pydefect 0.10.1 for the correction"}, "notes": ["Charges from +1 to −3 were calculated, in a supercell of 48 atoms whose images lie 10.9 Å apart. There, at one mean-value k-point, away from Γ, VASP relaxed 20 defect structures with PBEsol, and then, with r²SCAN+rVV10, the best at each charge that the defect held. A relaxation stops, often at its first step in the second functional, once it is predicted to gain under 4 meV more in the first or 8 meV in the second, and that gain is counted. One that runs out of steps may have up to 50 meV left. The size correction (after Kumagai and Oba) uses a static permittivity of 10.2.", "Only the nearest neighbours are listed, so longer bonds may be left out.", "The remaining notes are on the crystal's structure and ground state.", "The gap in r²SCAN+rVV10 is typically 20 to 30% too narrow, by our tests.", "With spin–orbit coupling a gap in r²SCAN+rVV10 is usually too narrow, so it needn't be nearer the real one than the gap without."], "structure": {"cell": {"a": 6.294}, "sites": [["Cd", "3c", 0, 0.5, 0.5], ["Be", "1a", 0, 0, 0], ["Te", "4e", 0.2278, 0.2278, 0.2278]], "relaxed_in": "r²SCAN+rVV10", "starting_structure": "a calculated one, made by putting other elements into a structure from the Materials Project or the Crystallography Open Database and relaxing it with the learned potential PET-OMat"}, "values": {"host_band_gap_eV": 2.1, "stable_charges": [1, -1], "transition_levels": [{"charges": "+1/-1", "above_valence_band_eV": 1.18, "below_conduction_band_eV": 0.92}]}, "ground_state": {"method": "r²SCAN+rVV10", "program": "our DFT code", "energy_above_hull_meV_per_atom": 30, "magnetic_order": "none"}, "notes_on_the_results": {"notes": ["VASP then ran HSE06 on four of the defect's structures and on the perfect cell, with the atoms held. Those are the states that were stable in r²SCAN or might become so, and the hybrid hasn't tested any other charge. The valence-band top is the perfect cell's highest level, moved by r²SCAN's step from its k-point to the true top, and the gap of 2.1 eV is HSE06's by our DFT code. These values leave out spin–orbit coupling, which narrows the ground state's gap by 0.26 eV.", "As the Fermi level rises through the gap, the defect's charge goes from +1 to −1. (+1/−1) lies 1.18 eV above the valence-band top and 0.92 eV below the conduction-band bottom. It takes more than one electron at once (negative U), and there the charge 0 lies 0.55 eV higher.", "Counting from the valence-band top, the study from r²SCAN+rVV10's energies, in the same gap, has (+1/−1) at 0.88 eV.", "At a charge of +1, it has 1 Be at 1.44 Å, where Te had 1 Be at 2.48 Å and 3 Cd at 2.82 Å (of which 3 Cd are now 3.57 to 3.79 Å away), and lies 0.8 Å off the site. At a charge of −1, it has 1 Be at 1.46 Å and 3 Cd at 2.90 to 3.01 Å, where Te had 1 Be at 2.48 Å and 3 Cd at 2.82 Å, and lies 1.1 Å off the site, and 3 Cd atoms have moved 0.8 Å towards the defect's site."], "on_the_method": {"known_error": "Twenty donors' levels were 0.13 eV from measured ones on average, but the eight deeper than 0.1 eV were 0.3 off and the worst 1.2."}}, "run_times": {"this_property": ["Our DFT code, r²SCAN single point, 2 runs (8 atoms): 6 s (54 k-points) and 12 s (256 k-points) on 4 vCPUs (AMD EPYC).", "Our DFT code, r²SCAN single point with band energies, 2 runs (8 atoms, 54 k-points): 6 s (bands at 8 k-points) and 7 s (bands at 19 k-points) on 4 vCPUs (AMD EPYC).", "Our DFT code, HSE06 single point with band energies (8 atoms, 54 k-points, bands at 2 k-points): 37 s on 16 vCPUs (AMD EPYC).", "Our DFT code, r²SCAN single point with band energies (8 atoms, 5×5×5 k-mesh, bands at 4 k-points): 9 s on 4 vCPUs (AMD EPYC).", "Our DFT code, r²SCAN DFPT Γ-point phonons, permittivity and Born charges with their ground state (8 atoms, 54 k-points, 6×6×6 k-mesh for the density and further k-points of its own for the field's response): 1.8 min on 4 vCPUs (AMD EPYC).", "pydefect, finite-size charge corrections, 26 runs: 2 to 4 s each on 4 vCPUs (AMD EPYC), summing to 69 s.", "Its runs, timed or not, include those on the perfect crystal, and the semilocal search for the defect's structures."]}}